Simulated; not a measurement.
{"formula": "Ni6GaSn", "space_group": "P-6m2", "property": "plasma frequency and Fermi velocity", "method": {"name": "r²SCAN", "program": "The DFT code and BoltzTraP2 26.3.1", "known_error": "In our tests on 28 metals, its plasma frequencies missed the measured ones by 13% in the median and were mostly too high, most of all in the magnets Fe and FeSn, at 1.7 and 2.6 times the measured."}, "notes": ["BoltzTraP2 interpolated the bands from 1260 irreducible k-points. The sums over the Fermi surface are at 300 K, without spin–orbit coupling, averaged over magnetic domains. The plasma frequency is Drude's, unscreened. All electrons are taken to have one mean free path λ, which isn't calculated. Correlations that make electrons heavier are left out.", "These are the figures of the magnetic order that is given, and can change much with that order."], "caution": "The crystal's structure or ground state is in some doubt; see the notes after the results.", "values": {"plasma_frequency_eV": 2.98, "rms_fermi_velocity_1e5_m_per_s": 2.64, "resistivity_times_mean_free_path_1e-16_ohm_m2": 16.9, "lowest_plasma_frequency_eV": 2.44, "highest_plasma_frequency_eV": 3.83, "resistivity_times_mean_free_path_along_best_axis_1e-16_ohm_m2": 9.77, "resistivity_times_mean_free_path_along_worst_axis_1e-16_ohm_m2": 26.6}, "structure": {"cell": {"a": 5.156, "c": 4.118}, "sites": [["Ni", "3j", 0.5081, 0.4919, 0], ["Ni", "3k", 0.8314, 0.1686, 0.5], ["Ga", "1a", 0, 0, 0], ["Sn", "1d", "1/3", "2/3", 0.5]], "relaxed_in": "r²SCAN", "starting_structure": "a calculated one from the Open Quantum Materials Database"}, "ground_state": {"method": "r²SCAN", "program": "dft", "energy_above_hull_meV_per_atom": 30, "magnetic_order": "antiferromagnetic"}, "notes_on_the_results": {"notes": ["The plasma frequency is 2.44 eV in the ab plane and 3.83 along c, with a root mean square of 2.98. On their own k-mesh, these sums have 0.58 states per eV and atom at the Fermi level.", "The resistivity times λ is 26.6 × 10⁻¹⁶ Ω m² in the ab plane and 9.77 along c, with a harmonic mean of 16.9.", "The remaining notes are on the crystal's structure and ground state.", "Another structure of this formula, one built by analogy with a form of Ni₆GaSi, in space group P4/mmm, lies 21 meV per atom below the crystal.", "Only some starts reach its moments, and DFT often gives such a metal moments that the real one lacks, so this one's may not be real."]}, "run_times": {"this_property": ["r²SCAN single point with band energies, 11 runs (16 atoms, 600 k-points, spin-polarised): from 60 s (bands at 80 k-points) to 2.2 min (bands at 320 k-points) on 16 vCPUs (AMD EPYC), summing to 19 min.", "BoltzTraP2, band interpolation and Boltzmann transport, 4 runs (16 atoms, 26 bands): from 6 s (80 irreducible k-points) to 16 s (1,260 irreducible k-points) on 4 vCPUs (AMD EPYC), summing to 37 s.", "Together these used 5.2 vCPU-hours."]}}